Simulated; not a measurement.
{"formula": "Gd2OSe2", "space_group": "Pnma", "property": "orbital make-up of the electronic states", "method": {"name": "r²SCAN, with Löwdin's projections of the states", "program": "our DFT code", "known_error": "In our tests on 61 crystals, our DFT code and VASP agreed within 0.05 eV on a centre and 1 point on a share nine times in ten, but another choice of orbitals often changes a share by 10 to 60% of itself, and typically moves a centre by 0.1 eV, or by 0.3 for an early metal's d and 0.7 for a metal's p."}, "notes": ["Our DFT code projects the states on free atoms' orbitals, made orthogonal by Löwdin's method, and our own script averages over energy, so counts and shares are approximate.", "A shell's centre is the mean energy of the middle 80% of its filled states, over all its element's atoms, and its marks are the means around their 10% and 90% points. Its count includes its share of the bonds, so a formally empty shell has one too.", "What a shell has below the lowest energy that is counted, as in the 2s bands of N, O and F, is left out, so its count can be short.", "r²SCAN puts Gd's filled 4f states about 3 eV too high, and its empty ones too low.", "Energies are from the valence-band top, and states are counted down to −12 eV. A shell may have gaps between its marks, so its centre is a mean and needn't be a level. Weight in a distant band can pull a mark far out, and the centre too.", "The shares of the highest filled and the lowest empty state are means over any states that are degenerate with them. Those within 0.3 eV can differ, since a flatter band nearby can outweigh that state.", "The rest of the states lies in shells that aren't named, such as most elements' outer s, or in no orbital, as between the atoms. Most metals' empty p shells aren't projected on, so their neighbours' counts and shares take in part of that weight.", "The d shell of Gd is wide enough to take in part of the neighbours' states, so its weight in the filled states can be too high.", "These states are calculated without spin–orbit coupling, which would split Gd 4f and Se 4p.", "The remaining notes are on the crystal's structure and ground state.", "The gap in r²SCAN is typically 20 to 30% too narrow, by our tests.", "r²SCAN can choose the wrong magnetic order, or give one to a crystal that really has none."], "values": {"filled_shells": {"Gd 5d": {"electrons_per_atom": 1.5, "centre_eV": -2.86, "lower_mark_eV": -8.2, "upper_mark_eV": -1.0}, "Gd 4f": {"electrons_per_atom": 7.1, "centre_eV": -4.27, "lower_mark_eV": -4.5, "upper_mark_eV": -3.9}, "O 2p": {"electrons_per_atom": 4.8, "centre_eV": -3.39, "lower_mark_eV": -4.5, "upper_mark_eV": -1.7}, "Se 4p": {"electrons_per_atom": 4.7, "centre_eV": -1.73, "lower_mark_eV": -3.3, "upper_mark_eV": -0.6}}, "shares_within_0.3_eV_of_the_valence_band_top_percent": {"Se 4p": 82, "Gd 5d": 7, "O 2p": 5, "Gd 4f": 3, "the rest": 2}, "shares_within_0.3_eV_of_the_conduction_band_bottom_percent": {"Gd 5d": 67, "Gd 4f": 19, "Se 4p": 8, "O 2p": 1, "the rest": 5}, "shares_of_the_highest_filled_state_percent": {"Se 4p": 84, "O 2p": 8, "Gd 4f": 3, "Gd 5d": 2, "the rest": 3}, "shares_of_the_lowest_empty_state_percent": {"Gd 5d": 74, "Gd 4f": 12, "Se 4p": 6, "O 2p": 1, "the rest": 6}}, "structure": {"cell": {"a": 16.209, "b": 3.962, "c": 7.074}, "sites": [["Gd", "4c", 0.0387, 0.25, 0.198], ["Gd", "4c", 0.1609, 0.25, 0.7593], ["O", "4c", 0.0304, 0.25, 0.8726], ["Se", "4c", 0.3196, 0.25, 0.5513], ["Se", "4c", 0.4012, 0.25, 0.0116]], "relaxed_in": "r²SCAN", "starting_structure": "a measured one from the Crystallography Open Database"}, "ground_state": {"method": "r²SCAN", "program": "our DFT code", "energy_above_hull_meV_per_atom": 0, "magnetic_order": "antiferromagnetic"}, "notes_on_the_results": {"notes": ["The remaining notes are on the crystal's structure and ground state.", "An estimate puts this formula's other structure higher. It rests on a stored DFT result in our DFT code's r²SCAN+rVV10, shifted by a fit to the scale of our DFT code's r²SCAN. Only the shift depends on a structure that a learned potential relaxed."]}, "run_times": {"this_property": ["Our DFT code, r²SCAN single point with density of states (20 atoms, 84 k-points, 448-point k-mesh for the density of states, spin-polarised): 4.0 min on 16 vCPUs (AMD EPYC)."]}}